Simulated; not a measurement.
{"formula": "Zr3TiN4", "space_group": "Pm-3m", "property": "dilute substitutional solute", "of": {"solute": "P"}, "method": {"name": "r²SCAN supercell, relaxed in a fixed cell and corrected for its strain", "program": "dft", "known_error": "In pure non-magnetic metals, plain r²SCAN missed 22 measured heats of solution by 0.13 eV on average and up to 0.5, 32 changes of volume by 0.6 Å³ and up to 3.8, with transition metals' the worst, and 18 bindings with a vacancy by 0.07 eV and up to 0.2, and all three heats at saturation were 0.3 to 0.7 eV too high; no compound was checked; no magnet was checked in this functional."}, "notes": ["Those differ slightly, which adds to the error of any difference between the runs, and can by itself fail a check.", "One atom of P took the place of one of N or Ti or Zr in an antiferromagnetic supercell of 96 atoms that repeats every 10.1 Å, and the atoms were relaxed in the fixed cell. Each of six unlike sites was calculated.", "No site between the atoms was calculated. Each relaxation kept its starting symmetry, so a lower form with less would have been missed. Zero-point motion and the entropy of vibrations are left out.", "An element's sites are numbered in the order in which the structure lists them."], "caution": "Some of these results are doubtful; see the notes after them.", "values": {"heat_of_solution_from_its_element_eV": null, "heat_of_solution_at_saturation_eV": null, "change_of_volume_Å3_per_solute_atom": null}, "structure": {"cell": {"a": 4.517}, "sites": [["Zr", "3c", 0, 0.5, 0.5], ["Ti", "1a", 0, 0, 0], ["N", "1b", 0.5, 0.5, 0.5], ["N", "3d", 0.5, 0, 0]], "relaxed_in": "r²SCAN", "starting_structure": "an ordered model of a disordered alloy, made by putting other elements into a structure from the Materials Project or the Crystallography Open Database and relaxing it with the learned potential PET-OMat"}, "ground_state": {"method": "r²SCAN", "program": "dft", "energy_above_hull_meV_per_atom": 63, "magnetic_order": "antiferromagnetic", "kind_of_order_is_decided_in_this_method": false}, "notes_on_the_results": {"notes": ["With the P on N2, a check fails. It changes the moments of atoms over 5.1 Å away by up to 0.5 μB, so the supercell has left the crystal's magnetic state. With the P on N2, a check fails. It changes the moments of atoms over 5.1 Å away by up to 0.6 μB, so the supercell has left the crystal's magnetic state. So the numbers below are only as calculated, and none counts as a value.", "Its heat of solution on N2 is 0.24 eV, counted from black P (space group Cmce; measured enthalpies usually start from red P or else from white P, which lies higher). That is for the growth of the host that favours the solute most, with a chemical potential, counted from the element at 0 K, of −2.92 eV for N, in equilibrium with solid ZrN from our own calculations and solid Ti₆N₅ from Alexandria. It would be 0.25 eV on N2, 1.40 eV on N1, 3.77 eV on Ti, 4.07 eV on Zr and 4.09 eV on Zr, in the growth that favours each. So those differences aren't site preferences. In a growth in which the host is poorest in N, the P prefers the site of N2 to that of Ti by 5.42 eV. In a growth in which the host is poorest in Ti, the P prefers the site of N2 to that of Ti by 1.64 eV. In a growth in which the host is poorest in Zr, the P prefers the site of N2 to that of Ti by 1.64 eV. At saturation the heat on N2 is 2.37 eV, with chemical potentials, counted from the elements at 0 K, of −0.24 eV for P and −1.03 eV for N, in equilibrium with solid TiN from the Materials Project and solid ZrP from the Materials Project. The higher that is, the less dissolves. The host lies 63 meV per atom above its competing phases, which set the chemical potentials. Its own atoms' are on average that much higher, and one element's may be several times that, which would shift the heats.", "Relaxing moves the nearest atoms: 4 Zr by 0.16 Å outwards on average; 2 Ti by 0.14 Å outwards on average. By the cell's stress and the host's bulk modulus, each atom of P would swell the crystal by 12.0 Å³, or 104% of a mean atom's volume. For the fixed cell's strain, 0.07 eV has been taken off its energy there. For so large a misfit, larger cells changed the heats by up to 0.2 eV in our tests. The P has next to no moment.", "The remaining notes are on the crystal's structure and ground state.", "The magnetic order is undecided, since the lowest states are too close to rank with confidence. Only some starts reach its moments, and DFT often gives such a metal moments that the real one lacks, so this one's may not be real."]}, "run_times": {"this_property": ["Choice of a supercell: 2 s on 16 vCPUs (Intel Xeon).", "r²SCAN single point, 7 runs (spin-polarised): from 45 s (16 atoms, 864 k-points) to 11 min (96 atoms, 144 k-points) on 16 vCPUs (AMD EPYC), summing to 34 min.", "r²SCAN single point, 2 runs (96 atoms, 144 k-points, spin-polarised): 14 to 16 min each on 32 vCPUs (AMD EPYC).", "r²SCAN relaxation in a fixed cell, 11 runs (96 atoms, 18 k-points, spin-polarised): from 1.7 min (4 steps) to 11 min (9 steps) on 16 vCPUs (AMD EPYC), summing to 45 min.", "r²SCAN relaxation in a fixed cell (96 atoms, 18 k-points, spin-polarised, 6 steps): 29 min on 16 vCPUs (AMD EPYC).", "Together these used 45 vCPU-hours.", "Its runs, timed or not, include those on the perfect crystal, but not any shared ones behind its elements' energies and its competing phases."]}}